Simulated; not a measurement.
{"formula": "K4Pd(PO4)2", "space_group": "C2/m", "property": "effective masses", "method": {"name": "r²SCAN without spin–orbit coupling or phonons, as the bare bands' conductivity masses, averaged over each edge's carriers at 300 K", "program": "The DFT code and BoltzTraP2 26.3.1"}, "notes": ["A carrier's mass is the harmonic mean over directions.", "The distance to the next band is the least at one k-point, among the states within 0.1 eV of the edge.", "A density-of-states mass gives the effective density of states at 300 K, and can lie under the conductivity mass where a band isn't parabolic.", "Values are capped at 50 mₑ. A heavier mass is only rough, and the interpolation's noise can make it far too light.", "Coordinates of k are in the reciprocal axes of the conventional cell.", "The remaining notes are on the crystal's structure and ground state.", "In our tests on compounds of Rh, Ir, Pd, Pt or Au with oxygen or a halogen, the gap in r²SCAN was typically 30 to 50% narrower than HSE06's, which may itself be too wide."], "caution": "Some of these results are doubtful; see the notes after them.", "structure": {"cell": {"a": 9.103, "b": 7.795, "c": 7.144, "beta": 97.87}, "sites": [["K", "4g", 0, 0.2511, 0], ["K", "4i", 0.3342, 0, 0.355], ["Pd", "2c", 0, 0, 0.5], ["P", "4i", 0.2273, 0, 0.7815], ["O", "4i", 0.2156, 0, 0.9917], ["O", "4i", 0.3873, 0, 0.7432], ["O", "8j", 0.1367, 0.1544, 0.6781]], "relaxed_in": "r²SCAN", "starting_structure": "a calculated one from the Open Quantum Materials Database"}, "values": {"electron_mass_mₑ": 16, "electron_masses_by_direction_mₑ": {"at 23° from [101]": 6.8, "along b": 26, "at 9° from [10−1]": "over 50"}, "electron_density_of_states_mass_mₑ": 16, "effective_density_of_conduction_states_at_300_K_per_cm3": 1.6e+21, "conduction_bottom_at": "zone-boundary point k = (0, 0, 0.5)", "distance_to_the_next_conduction_band_eV": 1.86, "hole_mass_mₑ": 30, "hole_masses_by_direction_mₑ": {"normal to the ab plane": 15, "along a": 47, "along b": "over 50"}, "hole_density_of_states_mass_mₑ": 22, "effective_density_of_valence_states_at_300_K_per_cm3": 2.5e+21, "valence_top_at": "near k = (0.73, 0.04, 0.41)", "distance_to_the_next_valence_band_eV": 0.08}, "ground_state": {"method": "r²SCAN", "program": "dft", "energy_above_hull_meV_per_atom": 6, "magnetic_order": "none"}, "notes_on_the_results": {"notes": ["Electrons, whose edge lies at the zone-boundary point k = (0, 0, 0.5): 6.83 mₑ at 23° from [101], 26.4 along b and 230 at 9° from [10−1], with a harmonic mean of 15.9. Their density-of-states mass, with all bands and valleys, is 16.3 mₑ. At the edge's own wavevector, the next band lies 2.78 eV higher. Among the states within 0.1 eV of the edge, that vertical distance falls to about 1.86 eV.", "Holes, whose edge lies at a point near k = (0.73, 0.04, 0.41): 14.6 mₑ normal to the ab plane, 47.1 along a and 120 along b, with a harmonic mean of 30.5. Their density-of-states mass, with all bands and valleys, is 21.7 mₑ. At the edge's own wavevector, the next band lies 0.19 eV lower. Among the states within 0.1 eV of the edge, that vertical distance falls to about 0.08 eV.", "HSE06 puts the valence top at zone-boundary point k = (0.5, 0.5, −0.5), so the holes' masses may differ from these.", "The remaining notes are on the crystal's structure and ground state.", "The crystal's relaxation began in space group P-1 with 15 atoms in the primitive cell, and ended within 0.03 Å of the higher symmetry of space group C2/m."], "on_the_method": {"known_error": "We have no test on bands as narrow as its electrons' and holes', whose masses depend strongly on the functional, and whose real carriers often hop as small polarons."}}, "run_times": {"this_property": ["r²SCAN single point with band energies, 4 runs (15 atoms, 48 k-points): from 14 s (bands at 272 k-points) to 24 s (bands at 320 k-points) on 16 vCPUs (Intel Xeon), summing to 72 s.", "r²SCAN single point with band energies (15 atoms, 48 k-points, bands at 1 k-point): 31 s on 4 vCPUs (Intel Xeon).", "BoltzTraP2, band interpolation and Boltzmann transport (15 atoms, 3 bands, 354 irreducible k-points): 2 s on 4 vCPUs (AMD EPYC).", "Together these used 21 vCPU-minutes."]}}